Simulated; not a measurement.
{"property": "energy of a planar fault", "host": "InP", "host_structure": "zinc-blende", "fault": "coherent twin boundary on (1 1 1)", "condition": "10×10²⁰ free electrons per cm³", "series": ["The coherent twin boundary on (1 1 1) in zinc-blende InP, by free carriers"], "definition": "The energy is the excess over the perfect crystal, for each unit of the fault's area. The twin is a rotated one, which keeps the crystal's polarity. The carriers have a uniform background of opposite charge in place of dopants, in the neutral crystal's lattice. The smearing weakens their binding, and a deep level can draw only on the carriers of this short cell.", "method": "r²SCAN, with plane waves and PAW, in a periodic cell of 40 atoms with no vacuum, and two boundaries in its 68 Å. The stacking defines the structure, so none was searched for. The atoms and the cell relaxed along the normal, keeping the threefold symmetry. The plane waves faded out smoothly about a cutoff of 360 eV, with Gaussian smearing of 0.1 eV, and energies are taken to zero width. It was relaxed on 12×12×1 k-points, and its energy is on 24×24×2. The DFT code's search for lower electronic states ran on each final structure, and included magnetic ones. HSE06, PBEsol and LDA repeated it as single points on r²SCAN's structures, at 300, 300 and 300 eV. The structures were scaled by 0.995 for PBEsol and 0.987 for LDA, which brings the pure host to that functional's own volume. HSE06 took the coarser mesh, and its energies add r²SCAN's change from that to the finer one. There is no spin–orbit coupling, and no vibration or temperature. Neighbours are listed out to 3.12 Å, or to 1.22 times the nearest one's distance if that is more.", "known_errors": "Against measured intrinsic, I2 and single Shockley faults in 20 semiconductors, the median error was 10% (6 mJ/m²) in r²SCAN, 11% in HSE06, 18% in PBEsol and 29% in LDA. r²SCAN missed by a factor of 1.7 to 4.6 in ZnO, where it was low, and in GaN, InN, BeO, ZnS and ZnSe, where it was high. Other stackings' energies weren't checked. Cells half as long again moved 14 faults' energies by 1.2 mJ/m² (0.5%) on average, and at most by 9 (2.5%). The effect of strain or of carriers hasn't been checked against measurements.", "fault_energy_mJ_per_m2": {"r2SCAN": 9.8, "HSE06": 8.4, "PBEsol": 9.8, "LDA": 9.2}, "agreement": "The methods agree on the sign. They span 1.4, or 15% of their mean size.", "at_the_fault_r2SCAN": {"energy_for_each_cell_of_the_plane_meV": 9.2, "area_of_that_cell_ang2": 15.11, "on_the_coarser_mesh_mJ_per_m2": 9.5, "expansion_along_the_normal_ang": -0.001, "layers_by_cubic_or_hexagonal_stacking": "ccccchccccccccchcccc", "nearest_inequivalent_atoms": [{"element": "In", "height_ang": -4.69, "stacking": "cubic", "neighbours_ang": "4 P at 2.557", "bader_charge_e": 0.94}, {"element": "P", "height_ang": -2.14, "stacking": "cubic", "neighbours_ang": "4 In at 2.557", "bader_charge_e": -1.0}, {"element": "In", "height_ang": -1.28, "stacking": "hexagonal", "neighbours_ang": "3 P at 2.558, 1 P at 2.563", "bader_charge_e": 0.94}, {"element": "P", "height_ang": 1.28, "stacking": "hexagonal", "neighbours_ang": "3 In at 2.557, 1 In at 2.563", "bader_charge_e": -1.0}, {"element": "In", "height_ang": 2.13, "stacking": "cubic", "neighbours_ang": "4 P at 2.557", "bader_charge_e": 0.95}, {"element": "P", "height_ang": 4.69, "stacking": "cubic", "neighbours_ang": "4 In at 2.558", "bader_charge_e": -0.99}]}, "perfect_crystal_r2SCAN": {"space_group": "F-43m (216)", "unstrained_cell_to_which_the_indices_refer": {"a_ang": 5.907, "b_ang": 5.907, "c_ang": 5.907, "alpha": 90.0, "beta": 90.0, "gamma": 90.0}, "bulk_modulus_at_fixed_shape_and_sites_GPa": 68, "unstrained_gap_eV": 1.03, "atoms": [{"element": "P", "neighbours_ang": "4 In at 2.558", "bader_charge_e": -0.99}, {"element": "In", "neighbours_ang": "4 P at 2.558", "bader_charge_e": 0.94}]}, "structure_r2SCAN": {"space_group": "P6_3mc (186)", "cell_ang": [[4.177, 0.0, 0.0], [2.088, 3.617, 0.0], [0.0, 0.0, 68.204]], "atoms_ang": ["In 0.000 0.000 0.002", "P 0.000 0.000 2.560", "In 4.177 2.411 3.412", "P 4.177 2.411 5.970", "In 2.088 1.206 6.823", "P 2.088 1.206 9.381", "In 0.000 0.000 10.233", "P 0.000 0.000 12.790", "In 4.177 2.411 13.641", "P 4.177 2.411 16.196", "In 2.088 1.206 17.050", "P 2.088 1.206 19.613", "In 4.177 2.411 20.463", "P 4.177 2.411 23.020", "In 0.000 0.000 23.873", "P 0.000 0.000 26.430", "In 2.088 1.206 27.283", "P 2.088 1.206 29.840", "In 4.177 2.411 30.693", "P 4.177 2.411 33.251", "In 0.000 0.000 34.104", "P 0.000 0.000 36.662", "In 2.088 1.206 37.515", "P 2.088 1.206 40.072", "In 4.177 2.411 40.925", "P 4.177 2.411 43.483", "In 0.000 0.000 44.335", "P 0.000 0.000 46.892", "In 2.088 1.206 47.743", "P 2.088 1.206 50.298", "In 4.177 2.411 51.152", "P 4.177 2.411 53.715", "In 2.088 1.206 54.565", "P 2.088 1.206 57.122", "In 0.000 0.000 57.975", "P 0.000 0.000 60.532", "In 4.177 2.411 61.385", "P 4.177 2.411 63.943", "In 2.088 1.206 64.796", "P 2.088 1.206 67.353"]}, "notes_on_the_results": {"doubts": ["In HSE06 the DFT code warned of excitonic_instability. That is a numerical caution on a cell with little or no gap, and not a finding."]}, "run_times": ["r²SCAN relaxation of the perfect crystal, in the DFT code (2 atoms): 7 s on 8 vCPUs (AMD EPYC).", "r²SCAN relaxation of a fault, with single points of it and of the perfect crystal, in the DFT code, in which at least one calculation stopped for want of memory (40 atoms): 801 s on 16 vCPUs (AMD EPYC).", "HSE06 single points on r²SCAN's structures, in the DFT code (40 atoms): 610 s on 32 vCPUs (AMD EPYC).", "PBEsol search for the perfect crystal's volume, in the DFT code (2 atoms): 4 s on 8 vCPUs (AMD EPYC).", "PBEsol single points on r²SCAN's structures, in the DFT code (40 atoms): 475 s on 16 vCPUs (Intel Xeon).", "LDA search for the perfect crystal's volume, in the DFT code (2 atoms): 4 s on 8 vCPUs (AMD EPYC).", "LDA single points on r²SCAN's structures, in the DFT code (40 atoms): 689 s on 32 vCPUs (Intel Xeon)."]}